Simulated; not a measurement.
{"formula": "ThOSe", "space_group": "P4/nmm", "property": "the band gap in the modified Becke–Johnson potential, a semilocal stand-in for a hybrid", "method": {"name": "the mBJ potential, starting from the crystal as relaxed in r²SCAN", "program": "VASP 6.6.1", "run_in": "mBJ", "in_general": "Tran and Blaha's potential (2009) is made for gaps. It is self-consistent on the ground state's structure and magnetic order, without spin–orbit coupling. In our tests against measured gaps, it erred by 0.2 eV without bias for 29 common s–p semiconductors, where r²SCAN was 0.55 too low. mBJ averaged 0.7 too low for wide-gap insulators, 0.4 for empty d shells and 1.3 for copper(I). Open d shells can be far off. VASP gives the potential and its levels, and our own scripts find the band edges.", "caveats": ["The authors of mBJ fitted its two parameters to the measured band gaps of 23 solids, and this crystal may have been among them."]}, "values": {"band_gap_in_mBJ_in_eV": 1.44, "excess_of_the_least_direct_gap_over_the_band_gap_in_mBJ_in_eV": 0}, "structure": {"origin_choice": 2, "cell": {"a": 4.038, "c": 7.071}, "sites": [["Th", "2c", 0.25, 0.25, 0.1876], ["O", "2a", 0.75, 0.25, 0], ["Se", "2c", 0.25, 0.25, 0.6384]], "relaxed_in": "r²SCAN", "starting_structure": "a measured one from the Crystallography Open Database"}, "notes_on_the_results": {"notes": ["Band gap in mBJ, by VASP, on the structure that r²SCAN gave: 1.44 eV, direct, at Γ.", "The potential's strength c, which follows from the cell's mean of |∇ρ|/ρ, is 1.27. Becke and Johnson's own potential has c = 1.", "Band gap in r²SCAN itself, by our DFT code in the ground state: 1.23 eV, direct, at Γ."]}, "run_times": {"this_calculation": ["VASP, mBJ ground state and band-edge search (6 atoms, 72 k-points): 75 s on 16 vCPUs (AMD EPYC)."]}}